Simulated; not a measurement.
{"formula": "SrCu2S2", "space_group": "I4/mmm", "property": "band gap", "method": {"name": "HSE06, without phonons or spin–orbit coupling, but for the values that name the coupling", "program": "dft", "known_error": "In our tests on 80 compounds of Cu or Ag, HSE06 missed the measured gap by 0.35 eV on average, and was usually too narrow."}, "notes": ["HSE06's band edges were sought on its k-mesh, at points where the ground state's bands lie at or near their edges, and where its own levels pointed to a narrower gap. So a place that symmetry doesn't fix is usually taken from those bands, and is only rough.", "Coordinates of k are in the reciprocal axes of the conventional cell."], "caution": "The crystal's structure or ground state is in some doubt; see the notes after the results.", "values": {"band_gap_eV": 2.13, "gap_type": "indirect", "valence_top_at": "near k = (0.11, 0.11, 1)", "conduction_bottom_at": "Γ", "least_direct_gap_eV": 2.19, "least_direct_gap_at": "Γ", "band_gap_with_spin_orbit_eV": 2.12}, "structure": {"cell": {"a": 3.772, "c": 12.515}, "sites": [["Sr", "2a", 0, 0, 0], ["Cu", "4d", 0, 0.5, 0.25], ["S", "4e", 0, 0, 0.3671]], "relaxed_in": "r²SCAN", "starting_structure": "a calculated one from the Open Quantum Materials Database"}, "ground_state": {"method": "r²SCAN", "program": "dft", "energy_above_hull_meV_per_atom": 59, "band_gap_eV": 1.36, "magnetic_order": "none"}, "notes_on_the_results": {"notes": ["The gap with spin–orbit coupling is HSE06's, less the 0.01 eV that the coupling takes from the gap in r²SCAN on this structure.", "The remaining notes are on the crystal's structure and ground state.", "Another structure of this formula, one built by analogy in space group Pnma, lies 47 meV per atom below the crystal."]}, "run_times": {"this_property": ["HSE06 single point with band energies (5 atoms, 147 k-points, bands at 5 k-points): 17 s on 16 vCPUs (Intel Xeon).", "r²SCAN+SOC single point with band energies (5 atoms, 100 k-points, with a search for the band edges over many further k-points): 11 s on 16 vCPUs (Intel Xeon).", "Together these used 7.5 vCPU-minutes.", "Of these, the runs added for a study of the band edges with spin–orbit coupling (methods run: r²SCAN+SOC) used 2.9 vCPU-minutes.", "A calculation may also rest on runs that weren't added for it."]}}